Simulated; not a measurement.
{"molecule": "Hf(NEt2)2", "what": "How bis(diethylamido)hafnium ionises, takes up an electron and breaks into ions, in the gas", "formula": "C8H20HfN2", "ligands": {"NEt2": "diethylamido"}, "about": "Each species is calculated as one molecule in vacuum, in its lowest form found. Molecules are chosen to fill series, and some have never been made.", "series": ["The ions of M(NEt2)2, in the gas", "The ions of HfX2, in the gas", "The ions of Hf(NEt2)ₙ, in the gas", "Ions by the loss of NEt2 from M(NEt2)2, in the gas", "Ions by the loss of X from HfX2, in the gas", "Ions by the loss of NEt2 from Hf(NEt2)ₙ, in the gas"], "method": {"program": "PySCF 2.15.1, with density fitting. Our own code converges most of its orbitals, by direct minimisation, moves the atoms, and does some of its sums in a faster order.", "structures": "Relaxed in ωB97X-D3(BJ) and def2-TZVP (def2-SVP on C and H past 12 atoms), with core potentials beyond Kr, and with diffuse s and p functions for an anion. Differences of its forces gave the harmonic vibrations. Hirshfeld's charges and spins rest on spherical, spin-restricted Hartree–Fock atoms in their ground configurations, with fractional fillings.", "search": "A neutral's shapes, conformers and spins were searched with the learned potential OrbMol-v2, and then with DFT. Each ion was relaxed in its likely spins, first in def2-SVP, from the neutral's structure, from forms that the potential proposed and, with up to 8 atoms, from stretched and bent ones. It's the lowest form that any start reached, even if its bonds changed. Other isomers weren't searched for, and may lie lower.", "energies": "Differences of single points on those structures, with all electrons and scalar relativity (X2C), in x2c-TZVPPall with diffuse s, p and d functions (on H, x2c-TZVPall with a diffuse s). Each electronic state is the lowest found in ωB97X-D3(BJ), and the other methods start from it. Open shells are unrestricted, and so is a singlet where that was found to lower it. The main method is ωB97M-V, whose VV10 term is added after convergence, and B2GP-PLYP is a double hybrid. Each species has the spin that is lowest in ωB97M-V, unless all three other functionals put another lower. PBE0, and r²SCAN more so, tend to spread a hole or an extra electron too widely, which makes such ions too stable. An anion counts only if it holds its electron, in ωB97M-V and at its own structure, since the energy of one that doesn't depends on the basis.", "shared_terms": "Every method's value includes the same spin–orbit shift, from two-component X2C with Boettger's screening, in a split-valence basis, with 30% exact and 70% non-collinear Slater exchange, whose spin part is scaled where a transition metal's spin would otherwise change. In tests that scaling itself lowered a state by up to 0.14 eV (2% of an ionisation energy), and which states had it isn't recorded. The shift can also miss much of a degenerate level's lowering, which matters most in small radicals of heavy metals. Adiabatic values and thresholds are for 0 K, with the same unscaled zero-point energies. Vertical ones have none. An affinity is positive where the anion lies below the neutral.", "neutrals_whose_search_was_refined_in_PBE0-D3(BJ)_in_dft": ["NEt2"]}, "checks_against_measurements": ["On 24 measured vertical ionisation energies of transition metals' compounds (d⁰ and d¹⁰ halides and oxides, metallocenes and two carbonyls), ωB97M-V is off by a mean of 0.22 eV (2.3%), which passes the limit of 5% that was set beforehand, as do its trends. It had no case like this one, so this counts as unchecked.", "On 23 measured adiabatic ionisation energies of transition metals' compounds (small oxides, carbonyls, Cp compounds and three monofluorides), ωB97M-V is off by a mean of 0.22 eV (2.9%), which passes the limit of 5% that was set beforehand, as do its trends. It had no case like this one, so this counts as unchecked.", "On 36 measured adiabatic electron affinities of transition metals' compounds (mostly oxides and carbonyls, with only two halides), ωB97M-V is off by a mean of 0.20 eV (9.8%), which passes the limit of 12% that was set beforehand, as do its trends. It had no case like this one, so this counts as unchecked.", "On 14 measured vertical detachment energies (two thirds of them of metal halides' closed-shell anions), ωB97M-V is off by a mean of 0.13 eV (2.7%), but that is too few to judge. It gave no value for 1 more. Its mean signed error is -2.0%, and its largest is 0.22 eV. Its differences between related molecules are 17% off, and 5 of the 5 that are clearly not zero have the right sign. The other methods' mean errors are PBE0-D3(BJ) 11.1% on 14, r²SCAN-D4 15.0% on 14, B2GP-PLYP-D3(BJ) 5.4% on 14, CCSD(T) 1.2% on 14.", "On 16 measured thresholds of dissociative ionisation (of halomethanes, three hydrides and three carbonyls), ωB97M-V is off by a mean of 0.25 eV (2.1%), which passes the limit of 3% that was set beforehand, as do its trends. It had no case like this one, so this counts as unchecked.", "Vertical affinities and the other thresholds have no check of their own."], "check_of_the_search": "120 of these molecules, of up to 25 atoms, were drawn at random and calculated again from other starts, with twice the search. Of 63 main-group ones, 59 kept their ionisation energies and adiabatic affinity within 0.05 eV (about 0.5% of an ionisation energy), and in 1 a value changed by over 0.2 eV or only one search found the ion. Of 57 with a transition metal, 54 kept their ionisation energies and adiabatic affinity within 0.05 eV (about 0.5% of an ionisation energy), and in none a value changed by over 0.2 eV or only one search found the ion.", "check_in_a_second_code": "Psi4 1.11 repeated ωB97M-V's single points for 56 small molecules drawn at random, from its own first guess and with no search for the electronic state. Of 99 adiabatic ionisation energies and affinities, 88 agree within 0.02 eV (about 0.2% of an ionisation energy, or 1% of an affinity), and 9 differ by over 0.1 eV. In 8 of those Psi4's total energies are the higher, as they would be if it stopped in a higher state. The median difference is 0.3 meV. ", "doubts": ["Some of these results are doubtful; see the notes after them."], "ionisation": {"vertical_ionisation_energy": {"eV": {"ωB97M-V": 6.02, "PBE0-D3(BJ)": 5.72, "r²SCAN-D4": 5.57, "B2GP-PLYP-D3(BJ)": 5.81}, "agreement": "They agree on its sign, and span 0.45 eV (7% of ωB97M-V's).", "of_which_eV": {"spin–orbit": 0.0}}, "adiabatic_ionisation_energy": {"the_ion_is": "rearranged", "eV": {"ωB97M-V": 5.21, "PBE0-D3(BJ)": 4.95, "r²SCAN-D4": 4.72, "B2GP-PLYP-D3(BJ)": 5.13}, "agreement": "They agree on its sign, and span 0.49 eV (9% of ωB97M-V's).", "of_which_eV": {"zero-point": 0.0, "spin–orbit": -0.03}}, "the_ion's_relaxation_from_the_neutral's_structure_in_ωB97M-V_eV": -0.77, "the_orbital_that_is_emptied_in_ωB97M-V": {"percent_on": {"Hf 6s": 60, "Hf 5d": 32}, "rms_radius_Å": 1.9, "without_that_electron_it_is_a": "doublet"}, "notes": ["Hf(NEt2)2⁺ has 2 new Hf–C contacts at a bonding distance (2.66 Å).", "A spectrum is unlikely to show the adiabatic value, since that form is so unlike the neutral, and a barrier may lie between them.", "In the search's def2-SVP, the lowest form with the neutral's bonds is a doublet 0.3 eV higher, which may not be a minimum."]}, "attachment": {"adiabatic_electron_affinity": {"eV": {"ωB97M-V": 0.03, "PBE0-D3(BJ)": 0.18, "r²SCAN-D4": 0.37, "B2GP-PLYP-D3(BJ)": -0.03}, "agreement": "They leave its sign open, as one is within 0.05 eV of zero, and span 0.40 eV.", "of_which_eV": {"zero-point": 0.08, "spin–orbit": 0.06}}, "anion's_vertical_detachment_energy": {"eV": {"ωB97M-V": 0.18, "PBE0-D3(BJ)": 0.27, "r²SCAN-D4": 0.33, "B2GP-PLYP-D3(BJ)": 0.12}, "agreement": "They agree on its sign, and span 0.21 eV (117% of ωB97M-V's).", "of_which_eV": {"spin–orbit": 0.02}}, "the_extra_electron's_orbital_in_the_relaxed_anion_in_ωB97M-V": {"percent_on": {"Hf 5d": 92, "beyond the free atoms' filled and partly filled shells": 6}, "rms_radius_Å": 1.8, "without_that_electron_it_is_a": "singlet"}, "notes": ["At the neutral's structure, Hf(NEt2)2⁻ isn't bound in these calculations, so no vertical affinity is given."]}, "breaking": {"a_threshold_is": "The least energy that an electron has to bring, for two parts at rest in their lowest forms. An ion can appear later than that, since no barrier or rate of breaking is calculated, and attachment happens only at the molecule's resonances, which aren't calculated either. A negative threshold means that the step gives out energy. To break a bond into neutrals or an ion pair, an electron usually has to excite the molecule first, which can take several eV more than the energy given. Only the breaks that are listed were calculated, and another, such as one within a ligand or the loss of H2 or HX, may need less.", "breaks": [{"parts": [{"species": "Hf(NEt2)", "name": "(diethylamido)hafnium", "spins": {"Hf(NEt2)": "doublet", "Hf(NEt2)⁺": "singlet"}, "in_ωB97M-V_eV": {"adiabatic ionisation energy": 5.75}, "notes": ["The lowest form found of Hf(NEt2)⁻ doesn't hold its electron in ωB97M-V."]}, {"species": "NEt2", "name": "diethylaminyl radical", "spins": {"NEt2": "doublet", "NEt2⁺": "singlet", "NEt2⁻": "singlet"}, "in_ωB97M-V_eV": {"adiabatic ionisation energy, to NEt2⁺ (rearranged)": 5.09, "adiabatic electron affinity": 0.66}, "notes": ["NEt2⁺ has 1 stretched or broken C–H bond (1.97 Å) and 1 new N–H contact at a bonding distance (1.02 Å).", "In the search's def2-SVP, the lowest form with the neutral's bonds is a triplet 3.6 eV higher, which may not be a minimum."]}], "thresholds": [{"bond dissociation energy at 0 K": "Hf(NEt2)2 → Hf(NEt2) + NEt2", "eV": {"ωB97M-V": 3.73, "PBE0-D3(BJ)": 3.63, "r²SCAN-D4": 3.48, "B2GP-PLYP-D3(BJ)": 3.91}, "agreement": "They agree on its sign, and span 0.43 eV (12% of ωB97M-V's).", "of_which_eV": {"zero-point": -0.13, "spin–orbit": -0.13}}, {"dissociative ionisation": "e⁻ + Hf(NEt2)2 → Hf(NEt2)⁺ + NEt2 + 2 e⁻", "eV": {"ωB97M-V": 9.48, "PBE0-D3(BJ)": 9.35, "r²SCAN-D4": 9.18, "B2GP-PLYP-D3(BJ)": 9.57}, "agreement": "They agree on its sign, and span 0.39 eV (4% of ωB97M-V's).", "of_which_eV": {"zero-point": -0.12, "spin–orbit": -0.04}, "dissociation_energy_of_Hf(NEt2)2⁺_into_these_in_ωB97M-V_eV": 4.27}, {"dissociative ionisation": "e⁻ + Hf(NEt2)2 → Hf(NEt2) + NEt2⁺ (rearranged) + 2 e⁻", "eV": {"ωB97M-V": 8.82, "PBE0-D3(BJ)": 8.79, "r²SCAN-D4": 8.74, "B2GP-PLYP-D3(BJ)": 8.98}, "agreement": "They agree on its sign, and span 0.24 eV (3% of ωB97M-V's).", "of_which_eV": {"zero-point": -0.01, "spin–orbit": -0.13}, "dissociation_energy_of_Hf(NEt2)2⁺_into_these_in_ωB97M-V_eV": 3.61}, {"dissociative attachment": "e⁻ + Hf(NEt2)2 → Hf(NEt2) + NEt2⁻", "eV": {"ωB97M-V": 3.07, "PBE0-D3(BJ)": 3.05, "r²SCAN-D4": 2.88, "B2GP-PLYP-D3(BJ)": 3.24}, "agreement": "They agree on its sign, and span 0.36 eV (12% of ωB97M-V's).", "of_which_eV": {"zero-point": -0.22, "spin–orbit": -0.13}, "dissociation_energy_of_Hf(NEt2)2⁻_into_these_in_ωB97M-V_eV": 3.1}, {"ion pair": "e⁻ + Hf(NEt2)2 → Hf(NEt2)⁺ + NEt2⁻ + e⁻", "eV": {"ωB97M-V": 8.82, "PBE0-D3(BJ)": 8.77, "r²SCAN-D4": 8.58, "B2GP-PLYP-D3(BJ)": 8.9}, "agreement": "They agree on its sign, and span 0.32 eV (4% of ωB97M-V's).", "of_which_eV": {"zero-point": -0.21, "spin–orbit": -0.04}}]}], "notes": ["In ωB97M-V the lowest dissociative ionisation here is e⁻ + Hf(NEt2)2 → Hf(NEt2) + NEt2⁺ (rearranged) + 2 e⁻, at 8.82 eV. It's the lowest in the other methods too.", "Of the thresholds given, the lowest whose ion keeps its own bonds is e⁻ + Hf(NEt2)2 → Hf(NEt2)⁺ + NEt2 + 2 e⁻, at 9.48 eV."]}, "structures": [{"species": "Hf(NEt2)2", "spin": "singlet", "spins_relaxed": ["singlet", "triplet"], "starts_relaxed": {"by the learned potential": 122, "by DFT": 4}, "in_ωB97X-D3(BJ)": {"parts": [{"part": "Hf", "count": 1, "Hirshfeld_charge_e": 0.3}, {"part": "NEt2", "count": 2, "distances_Å": {"Hf–N": 2.046}, "Hirshfeld_charge_e": -0.15}], "angles_degrees": {"N–Hf–N": [128]}, "zero_point_energy_eV": 7.595, "atoms_Å": "Hf 0.000 0.000 0.000; C 1.909 3.472 1.451; C 0.554 2.768 1.413; N 0.630 1.300 1.448; C 1.246 0.775 2.686; C 0.490 1.124 3.966; H 2.563 3.096 0.648; H 2.427 3.321 2.411; H 1.780 4.558 1.315; H -0.085 3.141 2.234; H 0.032 3.053 0.482; H 1.300 -0.328 2.601; H 2.297 1.108 2.763; H -0.562 0.807 3.894; H 0.948 0.618 4.831; H 0.507 2.206 4.172; C -0.537 -0.627 -4.069; C -1.252 -0.639 -2.719; N -0.852 0.452 -1.804; C -1.140 1.792 -2.335; C -2.621 2.069 -2.585; H -0.809 0.254 -4.670; H -0.808 -1.521 -4.653; H 0.556 -0.620 -3.929; H -2.346 -0.633 -2.869; H -1.036 -1.604 -2.218; H -0.759 2.529 -1.606; H -0.564 1.971 -3.262; H -2.770 3.120 -2.879; H -3.209 1.875 -1.674; H -3.029 1.441 -3.394"}}, {"species": "Hf(NEt2)2⁺", "spin": "doublet", "⟨S²⟩_in_ωB97M-V": 0.75, "starts_relaxed": {"by the learned potential": 32, "by DFT": 3}, "in_ωB97X-D3(BJ)": {"parts": [{"part": "Hf", "count": 1, "Hirshfeld_charge_e": 0.67, "Hirshfeld_spin": 0.88}, {"part": "NEt2", "count": 2, "distances_Å": {"Hf–N": 1.968}, "Hirshfeld_charge_e": 0.17, "Hirshfeld_spin": 0.06}], "angles_degrees": {"N–Hf–N": [111]}, "zero_point_energy_eV": 7.596, "atoms_Å": "Hf 0.000 0.000 0.000; C -1.000 -3.135 2.484; C -1.736 -2.022 1.744; N -0.921 -0.828 1.530; C -0.708 0.015 2.709; C 0.096 1.266 2.332; H -0.685 -2.820 3.491; H -0.103 -3.447 1.926; H -1.654 -4.012 2.603; H -2.070 -2.384 0.759; H -2.651 -1.734 2.292; H -1.678 0.330 3.132; H -0.162 -0.529 3.498; H -0.435 1.902 1.585; H 1.122 1.023 1.969; H 0.259 1.924 3.196; C -1.814 -2.608 -2.633; C -0.505 -2.541 -1.853; N -0.062 -1.174 -1.578; C 0.503 -0.449 -2.718; C 0.997 0.935 -2.276; H -1.728 -2.133 -3.622; H -2.107 -3.657 -2.797; H -2.625 -2.107 -2.081; H 0.297 -3.071 -2.397; H -0.616 -3.060 -0.888; H -0.243 -0.317 -3.519; H 1.353 -1.010 -3.143; H 1.439 1.497 -3.110; H 1.808 0.873 -1.513; H 0.171 1.587 -1.907"}}, {"species": "Hf(NEt2)2⁻", "spin": "doublet", "⟨S²⟩_in_ωB97M-V": 0.76, "spins_relaxed": ["doublet", "quartet"], "starts_relaxed": {"by the learned potential": 64, "by DFT": 6}, "in_ωB97X-D3(BJ)": {"parts": [{"part": "Hf", "count": 1, "Hirshfeld_charge_e": -0.15, "Hirshfeld_spin": 0.94}, {"part": "NEt2", "count": 2, "distances_Å": {"Hf–N": 2.119}, "Hirshfeld_charge_e": -0.42, "Hirshfeld_spin": 0.03}], "angles_degrees": {"N–Hf–N": [128]}, "zero_point_energy_eV": 7.519, "atoms_Å": "Hf 0.000 0.000 0.000; C 0.010 1.446 3.860; C 0.952 1.025 2.725; N 0.565 1.489 1.397; C 0.749 2.919 1.248; C 0.408 3.413 -0.155; H -1.011 1.092 3.649; H -0.028 2.542 3.979; H 0.340 1.017 4.823; H 1.988 1.354 2.966; H 0.992 -0.083 2.709; H 0.130 3.492 1.971; H 1.804 3.194 1.479; H -0.658 3.250 -0.380; H 0.617 4.492 -0.253; H 0.993 2.872 -0.918; C -2.747 0.577 -3.217; C -1.554 1.195 -2.479; N -0.553 0.245 -2.025; C 0.093 -0.510 -3.090; C 0.912 0.340 -4.069; H -2.449 0.118 -4.174; H -3.510 1.345 -3.440; H -3.207 -0.206 -2.593; H -1.113 1.992 -3.119; H -1.944 1.716 -1.585; H 0.774 -1.241 -2.613; H -0.634 -1.122 -3.664; H 1.443 -0.299 -4.797; H 1.658 0.935 -3.516; H 0.278 1.038 -4.641"}}], "notes_on_the_results": {"doubts": ["In the reference determinant of B2GP-PLYP-D3(BJ), Hf(NEt2)2⁻ is a mixture of spins (⟨S²⟩ is 0.90, against 0.75 for a pure doublet), which makes B2GP-PLYP-D3(BJ) less sure.", "Hf(NEt2)2⁻ holds its electron so weakly that more diffuse functions might bind it markedly more."]}, "run_times": ["search over shapes, conformers and spins, with the learned potential OrbMol-v2, 2 runs (16 to 31 atoms): 54 to 433 s each on 4 vCPUs (AMD EPYC).", "ωB97X-D3(BJ) relaxations of a neutral species, with its vibrations, and its single points in four functionals and with spin–orbit coupling, and its ions at that structure, its Hartree–Fock orbitals and its dipole in small fields, in PySCF (31 atoms): 3,198 s on 16 vCPUs (Intel Xeon).", "search over the ions' shapes, conformers and spins, with the learned potential OrbMol-v2, 3 runs (15 to 31 atoms): 84 to 255 s each on 4 vCPUs (AMD EPYC).", "ωB97X-D3(BJ) relaxations of a cation, with its vibrations, and its single points in four functionals and with spin–orbit coupling, in PySCF (31 atoms): 1,936 s on 16 vCPUs (AMD EPYC).", "ωB97X-D3(BJ) relaxations of an anion, with its vibrations, and its single points in four functionals and with spin–orbit coupling, in PySCF (31 atoms): 8,758 s on 16 vCPUs (Intel Xeon).", "ωB97X-D3(BJ) relaxations of a neutral species, with its vibrations, and its single points in four functionals and with spin–orbit coupling, and its ions at that structure, its Hartree–Fock orbitals and its dipole in small fields, in PySCF (16 atoms): 1,585 s on 8 vCPUs (Intel Xeon).", "ωB97X-D3(BJ) relaxations of a cation, with its vibrations, and its single points in four functionals and with spin–orbit coupling, in PySCF (16 atoms): 1,615 s on 8 vCPUs (AMD EPYC).", "ωB97X-D3(BJ) relaxations of an anion, in PySCF (16 atoms): 1,141 s on 8 vCPUs (AMD EPYC).", "ωB97X-D3(BJ) relaxations of a neutral species, with its vibrations, and its single points in four functionals and with spin–orbit coupling, and its ions at that structure, its Hartree–Fock orbitals and its dipole in small fields, in PySCF (15 atoms): 705 s on 4 vCPUs (AMD EPYC).", "ωB97X-D3(BJ) relaxations of a cation, with its vibrations, and its single points in four functionals and with spin–orbit coupling, in PySCF (15 atoms): 371 s on 4 vCPUs (AMD EPYC).", "ωB97X-D3(BJ) relaxations of an anion, with its vibrations, and its single points in four functionals and with spin–orbit coupling, in PySCF (15 atoms): 432 s on 4 vCPUs (AMD EPYC)."]}